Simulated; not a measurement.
{"formula": "LiInGeO4", "space_group": "Pnma", "property": "electronic permittivity and Born charges", "method": {"name": "HSE06 perturbation theory, with the ions held, on the structure from r²SCAN", "program": "dft", "known_error": "In our tests of HSE06 on 19 crystals without moments, the electronic permittivity was typically 2% from the measured one, and at worst 35% too low."}, "notes": ["The indices and the reflectance, at normal incidence, hold well below the gap and above the vibrations, and the polarisability is by Clausius and Mossotti's relation. A single permittivity is a mean over directions, and the single index and the reflectance follow from the mean electronic permittivity. The principal indices are listed lowest first, and the birefringence is their spread.", "Tensors have x along a and y in the plane of a and b, and a Born tensor is that of the atom at its site's listed position, with a row for each direction of the field. An element's sites are numbered in the structure's order.", "The structure's stability wasn't tested in HSE06.", "The remaining notes are on the crystal's structure and ground state.", "The gap in r²SCAN is typically 20 to 30% too narrow, by our tests."], "caution": "Some of these results are doubtful; see the notes after them.", "structure": {"cell": {"a": 10.738, "b": 6.088, "c": 4.999}, "sites": [["Li", "4a", 0, 0, 0], ["In", "4c", 0.2282, 0.25, 0.4912], ["Ge", "4c", 0.4135, 0.25, 0.9395], ["O", "4c", 0.0599, 0.25, 0.712], ["O", "4c", 0.4064, 0.25, 0.2847], ["O", "8d", 0.166, 0.5317, 0.2721]], "relaxed_in": "r²SCAN", "starting_structure": "a calculated one from the Materials Project"}, "values": {"electronic_permittivity": 3.3, "refractive_index": 1.82, "principal_refractive_indices": [1.805, 1.817, 1.832], "birefringence": 0.027, "reflectance_below_the_gap": 0.084, "electronic_polarisability_Å3_per_formula_unit": 8.47, "electronic_permittivity_tensor": [[3.36, 0, 0], [0, 3.26, 0], [0, 0, 3.3]], "born_charges_e": [{"site": "Li", "mean": 1.14, "tensor": [[1.05, -0.2, 0], [-0.13, 1.08, -0.09], [-0.06, -0.05, 1.3]]}, {"site": "In", "mean": 3.41, "tensor": [[3.56, 0, 0], [0, 3.48, 0], [0.07, 0, 3.18]]}, {"site": "Ge", "mean": 3.13, "tensor": [[3.25, 0, -0.15], [0, 3.07, 0], [0.27, 0, 3.07]]}, {"site": "O1", "mean": -1.87, "tensor": [[-2.61, 0, -0.02], [0, -1.48, 0], [0.12, 0, -1.52]]}, {"site": "O2", "mean": -1.83, "tensor": [[-1.69, 0, 0.31], [0, -1.41, 0], [0.38, 0, -2.4]]}, {"site": "O3", "mean": -1.99, "tensor": [[-1.78, 0.26, 0.29], [0.38, -2.37, 0.16], [0.31, 0.21, -1.82]]}]}, "ground_state": {"method": "r²SCAN", "program": "dft", "energy_above_hull_meV_per_atom": 0, "magnetic_order": "none"}, "notes_on_the_results": {"notes": ["Those differ slightly, which adds to the error of any difference between the runs, and can by itself fail a check.", "The field's k-mesh was a little too coarse. So HSE06's response is corrected by two thirds of the change that r²SCAN shows from that mesh to a converged one, since HSE06's electronic permittivity changed by about that share in our tests. Uncorrected, the mean electronic permittivity is 3.28."]}, "run_times": {"this_property": ["HSE06 single point (28 atoms, 8 k-points): 15 s on 16 vCPUs (AMD EPYC).", "HSE06 DFPT permittivity and Born charges with their ground state (28 atoms, 8 k-points): 9.9 min on 16 vCPUs (AMD EPYC).", "r²SCAN DFPT permittivity and Born charges with their ground state (28 atoms, 8 k-points): 53 s on 16 vCPUs (AMD EPYC).", "r²SCAN DFPT permittivity and Born charges with their ground state (28 atoms, 36 k-points, further k-points of its own for the field's response): 25 s on 16 vCPUs (AMD EPYC).", "Together these used 3.0 vCPU-hours."]}}